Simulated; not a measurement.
{"formula": "Co8Ga", "space_group": "I4/mmm", "property": "magnetocrystalline anisotropy and orbital moments", "method": {"name": "r²SCAN with spin–orbit coupling, in the projected form, by second variation, summed by tetrahedra, without the spins' canting", "program": "dft", "known_error": "On 20 ferromagnetic metals in our tests, given their measured structures and orders, it had the measured easy direction for 16 and the anisotropy constant within a factor of two for 10, but another order can reverse its sign. r²SCAN has no unique form for spins that can tilt. On 60 random magnets with small cells, in the DFT code but with smearing, older PAW data and coarser k-meshes, the spin–orbit part in its multicollinear form, which we trust less, differed from the projected form's by a median of 21%, and had the other sign for 6."}, "notes": ["The anisotropy is for 0 K, and includes the dipolar energy. We haven't tested the orbital moments against measurements.", "An element's sites are numbered as they come in the structure.", "The remaining notes are on the crystal's structure and ground state.", "r²SCAN puts the magnetic metals Cr, Fe and Co too low in energy beside many of their compounds, so one that has been made can seem unstable, most of all where that element is among its competing phases.", "r²SCAN can give a metal moments that are too large, or that the real one lacks, and can choose the wrong order."], "caution": "Some of these results are doubtful; see the notes after them.", "structure": {"cell": {"a": 7.51, "c": 3.543}, "sites": [["Co", "8h", 0.3279, 0.3279, 0], ["Co", "8i", 0.3391, 0, 0], ["Ga", "2a", 0, 0, 0]], "relaxed_in": "r²SCAN", "starting_structure": "a calculated one from the Alexandria database"}, "values": {"anisotropy_constant_MJ_per_m3": 0.0078, "anisotropy_energy_meV_per_magnetic_atom": 0.0006, "easy_axis": "c", "direction_is_clear_of_the_k_point_error": false, "spin_magnetisation_T": 1.62, "orbital_moments_μB": {"spins along c": {"Co1": 0.075, "Co2": 0.069}, "spins along a": {"Co1": 0.071, "Co2": 0.072}}}, "ground_state": {"method": "r²SCAN", "program": "dft", "energy_above_hull_meV_per_atom": 23, "magnetic_order": "ferromagnetic"}, "notes_on_the_results": {"notes": ["Spin–orbit coupling is added to the collinear state by second variation. In r²SCAN the spin moments within atomic spheres are Co1 1.84, Co2 1.86, Ga −0.06 μB.", "The easy axis comes out as c. Spins at right angles to it, along a, cost 0.0006 meV per magnetic atom more, so K = 0.0078 MJ/m³, to within about 0.0207 from the k-points and how they are summed. K is too near its error, so which direction is easier isn't settled.", "In meV per magnetic atom, the energy along a less that along c is made of −0.0011 from spin–orbit coupling in second variation with smearing, −0.0005 from removing the smearing and +0.0021 from the dipolar fields between the atoms (without a sample's shape). Half the change in each element's spin–orbit energy is Co +0.0001, Ga −0.0014. That splits what two elements cause together equally between them, and would add up to the first part if second order were exact.", "Orbital moments are means over a site's atoms, projected on orthogonalised (Löwdin) atomic orbitals, in second variation, and positive where parallel to the atom's spin.", "The anisotropy field 2|K|/M would be 0.0121 T and the hardness 0.06, but no field, magnetic hardness or energy product is given as a value, since K's sign isn't settled.", "The dipolar part is summed over the spin density of the run without spin–orbit coupling. It leaves out each atom's field on itself, taking an atom to be all the points that lie nearest to it.", "In its projected form, r²SCAN sees the spin density only along the direction that is being tested, so a tilt of the spins away from that direction has no exchange field. Symmetry lets the spins cant when they lie along some of these directions. The projected form leaves out the energy of that canting, which can exceed the whole anisotropy, and reverse its sign.", "The finest k-mesh has 10,125 points. The directions' energies are summed on it by tetrahedra, which have no smearing but converge more slowly with the k-mesh. The density, the spin and orbital moments and the elements' shares have a Gaussian smearing of 0.1 eV. The PAW data and the cutoff, of 561 eV, are the defaults of the DFT code."]}, "run_times": {"this_property": ["r²SCAN single point (9 atoms, 375 k-points, spin-polarised): 44 s on 4 vCPUs (Intel Xeon).", "NumPy and SciPy, dipolar sum over the spin density: 10 s on 4 vCPUs (Intel Xeon).", "r²SCAN single point with force-theorem magnetic anisotropy, continued from the converged state, 2 runs (9 atoms, 375 k-points, spin-polarised): 6.9 min (3,000-point k-mesh for the non-self-consistent bands) and 15 min (10,125-point k-mesh for the non-self-consistent bands) on 4 vCPUs (Intel Xeon).", "Together these used 92 vCPU-minutes."]}}